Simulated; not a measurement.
{"formula": "Nb2RhPt6", "space_group": "C2/m", "property": "plasma frequency and Fermi velocity", "method": {"name": "r²SCAN", "program": "The DFT code and BoltzTraP2 26.3.1", "known_error": "In our tests on 28 metals, its plasma frequencies missed the measured ones by 13% in the median and were mostly too high, most of all in the magnets Fe and FeSn, at 1.7 and 2.6 times the measured."}, "notes": ["BoltzTraP2 interpolated the bands from 10112 irreducible k-points. The sums over the Fermi surface are at 300 K, without spin–orbit coupling. The plasma frequency is Drude's, unscreened. All electrons are taken to have one mean free path λ, which isn't calculated. Correlations that make electrons heavier are left out."], "values": {"plasma_frequency_eV": 3.21, "rms_fermi_velocity_1e5_m_per_s": 3.42, "resistivity_times_mean_free_path_1e-16_ohm_m2": 17.7, "lowest_plasma_frequency_eV": 2.91, "highest_plasma_frequency_eV": 3.46, "resistivity_times_mean_free_path_along_best_axis_1e-16_ohm_m2": 16.3, "resistivity_times_mean_free_path_along_worst_axis_1e-16_ohm_m2": 21.2}, "structure": {"cell": {"a": 11.994, "b": 3.897, "c": 6.286, "beta": 108.4}, "sites": [["Nb", "4i", 0.4411, 0, 0.6797], ["Rh", "2a", 0, 0, 0], ["Pt", "4i", 0.1023, 0, 0.6662], ["Pt", "4i", 0.2188, 0, 0.3384], ["Pt", "4i", 0.3353, 0, 0.9952]], "relaxed_in": "r²SCAN", "starting_structure": "a calculated one from the Alexandria database"}, "ground_state": {"method": "r²SCAN", "program": "dft", "energy_above_hull_meV_per_atom": 37, "magnetic_order": "none"}, "notes_on_the_results": {"notes": ["The plasma frequency is 3.46 eV along b, 3.23 at 10° from a and 2.91 at 10° from the normal to the ab plane, with a root mean square of 3.21. On their own k-mesh, these sums have 0.52 states per eV and atom at the Fermi level.", "The resistivity times λ is 16.3 × 10⁻¹⁶ Ω m² along b, 16.5 at 2° from a and 21.2 at 2° from the normal to the ab plane, with a harmonic mean of 17.7."]}, "run_times": {"this_property": ["r²SCAN single point with band energies, 19 runs (9 atoms, 360 k-points): from 13 s (bands at 320 k-points) to 32 s (bands at 1,124 k-points) on 16 vCPUs (AMD EPYC), summing to 7.2 min.", "BoltzTraP2, band interpolation and Boltzmann transport, 3 runs (9 atoms, 6 bands): from 4 s (153 irreducible k-points) to 8 s (1,171 irreducible k-points) on 4 vCPUs, summing to 17 s.", "BoltzTraP2, band interpolation and Boltzmann transport, 2 runs (9 atoms, 6 bands): 28 s (3,416 irreducible k-points) and 4.2 min (10,112 irreducible k-points) on 32 vCPUs (Intel Xeon).", "Together these used 4.4 vCPU-hours."]}}